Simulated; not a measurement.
{"material": "monolayer GaSe on Bi(0001)", "family": "contacts to monolayer semiconductors", "design": {"channel": "GaSe", "contact": "Bi", "face": null}, "system": "monolayer GaSe on Bi(0001)", "channel": "GaSe", "contact": "Bi", "contact_structure": "arsenic type", "contact_face": "(0001)", "method": "One unstrained sheet on a slab of the contact, relaxed in r²SCAN+rVV10 by our DFT code, with 0.1 eV of Gaussian smearing, from a structure that the learned potential PET-MAD had chosen and relaxed. The free sheet's HSE06 band edges, with spin–orbit shifts from r²SCAN in VASP, are placed by the electrostatic potential at the sheet's innermost atoms. The values are the cells' weighted mean.", "check_against_measurements": {"summary": "Against published spectra of 18 monolayers on clean conductors (such as those of Bruix et al.), hole barriers were 0.20 eV off (root mean square, and 0.64 at worst), and the change from one channel to another 0.13 eV off, while three monolayer transistors' electron barriers (Xing et al. and Liu et al.) were 0.16 to 0.63 eV under the calculated ones. The change from one contact to another is much less sure: in those spectra it was 0.23 eV off, no better than predicting no change (0.20), and in devices, mostly of thicker flakes that were calculated as one sheet, it was 0.34 eV off against 0.42, a gain that rests on one laboratory's series, with only 5 of 14 large calculated changes measured at half their size or more. One more measured contact gave no result, as its relaxation didn't settle. A later comparison, with one spectrum each of MoSSe, WSSe, PtTe₂, phosphorene, arsenene and PbI₂ (such as that of Sakano et al.), was worse: their hole barriers were 0.38 eV off (0.73 for phosphorene), and a change of channel 0.41 eV, against 0.73 for predicting none. Beyond those, only the dichalcogenides of Mo and W, PtSe₂, InSe and GaSe were compared. The other properties, the metallic compounds and most of the other contacts weren't.", "properties": {"electron barrier": {"bar": "missed, with an error of 0.23 eV in a change of contact in spectra, against 0.20 for predicting no change, though it met the bar in devices and, over all the spectra, for a change of channel", "least_change_taken_as_resolved": "0.45 eV"}, "hole barrier": {"bar": "missed, with an error of 0.23 eV in a change of contact in spectra, against 0.20 for predicting no change, though it met the bar in devices and, over all the spectra, for a change of channel", "least_change_taken_as_resolved": "0.45 eV"}}, "failed": {"a barrier's change between two contacts, against spectra": "an error in a change of 0.23 eV, against a bar of 0.40 and 0.20 for predicting no change, though it beat that against devices"}}, "limits": "This is an ideal, clean and static contact to an undoped sheet, unlike a metal that is evaporated straight onto one. The free sheet's edges are moved rigidly, which leaves out the contact's screening of the gap and the mixing of their states. Barriers read from transistors can be far lower. Only pure Fe, Co and Ni have spin, and no charge density wave is looked for, though a contact's free top layer can relax into one. The sheet can shift one thin slab's work function by up to about 0.3 eV.", "definitions": "The electron barrier is the sheet's conduction edge less the Fermi level, and the hole barrier the Fermi level less its valence edge. The spacing is between the two facing planes of atoms. The work of separation parts the two without letting either relax.", "free_sheet": {"structure": "GaSe type", "lattice_A": [3.75, 3.75], "ionisation_energy_eV": 6.312, "electron_affinity_eV": 3.324}, "values": {"electron_barrier_eV": 0.667, "hole_barrier_eV": 2.32, "work_function_of_slab_underside_eV": 4.078, "vacuum_level_change_on_adding_sheet_eV": -0.074, "rigid_work_of_separation_J_per_m2": 0.228, "spacing_between_outer_planes_A": 3.462}, "cells": [{"contact_thickness": "6 planes", "contact_strains": [-0.0027, -0.0027], "area_A2": 158.34, "weight": 0.5, "values": {"electron_barrier_eV": 0.659, "hole_barrier_eV": 2.329, "work_function_of_slab_underside_eV": 4.066, "vacuum_level_change_on_adding_sheet_eV": -0.07, "rigid_work_of_separation_J_per_m2": 0.227, "spacing_between_outer_planes_A": 3.465}, "largest_force_eV_per_A": 0.028, "structure_from_learned_potential": {"cell_A": [[-3.75, 12.991, 0.0], [-9.376, -9.743, 0.0], [0.0, 0.0, 32.194]], "symbols": ["Ga", "Ga", "Se", "Se", "Ga", "Ga", "Se", "Se", "Ga", "Ga", "Se", "Se", "Ga", "Ga", "Se", "Se", "Ga", "Ga", "Se", "Se", "Ga", "Ga", "Se", "Se", "Ga", "Ga", "Se", "Se", "Ga", "Ga", "Se", "Se", "Ga", "Ga", "Se", "Se", "Ga", "Ga", "Se", "Se", "Ga", "Ga", "Se", "Se", "Ga", "Ga", "Se", "Se", "Ga", "Ga", "Se", "Se", "Bi", "Bi", "Bi", "Bi", "Bi", "Bi", "Bi", "Bi", "Bi", "Bi", "Bi", "Bi", "Bi", "Bi", "Bi", "Bi", "Bi", "Bi", "Bi", "Bi", "Bi", "Bi", "Bi", "Bi", "Bi", "Bi", "Bi", "Bi", "Bi", "Bi", "Bi", "Bi", "Bi", "Bi", "Bi", "Bi", "Bi", "Bi", "Bi", "Bi", "Bi", "Bi", "Bi", "Bi", "Bi", "Bi", "Bi", "Bi", "Bi", "Bi", "Bi", "Bi", "Bi", "Bi"], "positions_A": [[-18.302, -8.532, 23.979], [-18.293, -8.524, 21.531], [-18.285, -6.376, 25.171], [-18.322, -6.34, 20.383], [-20.177, -5.288, 24.049], [-20.171, -5.278, 21.613], [-20.181, -3.108, 25.182], [-20.212, -3.126, 20.423], [-22.072, -2.042, 24.018], [-22.089, -2.043, 21.578], [-22.063, 0.138, 25.15], [-22.073, 0.097, 20.35], [-16.429, -5.286, 23.972], [-16.424, -5.274, 21.523], [-16.426, -3.122, 25.139], [-16.448, -3.11, 20.338], [-18.31, -2.039, 23.985], [-18.312, -2.032, 21.539], [-18.315, 0.128, 25.143], [-18.311, 0.119, 20.336], [-20.188, 1.201, 23.959], [-20.193, 1.2, 21.508], [-20.178, 3.365, 25.132], [-20.183, 3.373, 20.335], [-14.556, -2.049, 23.951], [-14.551, -2.053, 21.498], [-14.561, 0.106, 25.144], [-14.524, 0.127, 20.354], [-16.433, 1.192, 23.973], [-16.425, 1.18, 21.524], [-16.448, 3.352, 25.16], [-16.403, 3.35, 20.367], [-18.304, 4.444, 23.964], [-18.299, 4.439, 21.514], [-18.309, 6.61, 25.136], [-18.315, 6.608, 20.338], [-10.81, -2.043, 23.962], [-10.814, -2.046, 21.511], [-10.792, 0.114, 25.152], [-10.79, 0.136, 20.358], [-12.674, 1.196, 24.006], [-12.662, 1.189, 21.565], [-12.68, 3.357, 25.194], [-12.66, 3.376, 20.447], [-14.561, 4.439, 24.033], [-14.561, 4.426, 21.596], [-14.574, 6.618, 25.176], [-14.56, 6.574, 20.403], [-16.438, 7.695, 23.971], [-16.445, 7.688, 21.522], [-16.435, 9.866, 25.129], [-16.428, 9.845, 20.328], [-2.527, 8.65, 16.969], [-5.618, 5.415, 16.977], [-1.244, 4.369, 16.963], [-8.749, 2.136, 16.964], [-4.386, 1.112, 16.976], [-0.032, -0.006, 16.954], [-7.488, -2.162, 16.992], [-6.882, 9.735, 16.981], [-9.969, 6.476, 16.958], [-10.633, 3.945, 15.368], [-4.397, 10.456, 15.358], [-9.386, -0.392, 15.375], [-7.482, 7.214, 15.356], [-3.135, 6.138, 15.349], [-8.098, -4.688, 15.376], [-6.262, 2.895, 15.361], [-1.888, 1.834, 15.366], [-4.997, -1.431, 15.384], [-11.251, 1.444, 12.814], [-5.0, 7.939, 12.814], [-10.001, -2.887, 12.814], [-8.126, 4.691, 12.814], [-3.75, 3.609, 12.814], [-8.751, -7.217, 12.814], [-6.875, 0.361, 12.814], [-2.5, -0.722, 12.814], [-5.625, -3.97, 12.814], [-6.25, -6.496, 11.21], [-9.376, -9.743, 11.21], [-8.751, 2.165, 11.21], [-3.125, -3.248, 11.21], [-2.5, 8.661, 11.21], [-7.5, -2.165, 11.21], [-5.625, 5.413, 11.21], [-1.25, 4.33, 11.21], [-4.375, 1.083, 11.21], [-10.626, 3.97, 8.614], [-4.375, 10.465, 8.614], [-9.376, -0.361, 8.614], [-7.5, 7.217, 8.614], [-3.125, 6.135, 8.614], [-8.126, -4.691, 8.614], [-6.25, 2.887, 8.614], [-1.875, 1.804, 8.614], [-5.0, -1.444, 8.614], [-5.625, -3.97, 7.0], [-8.751, -7.217, 7.0], [-8.126, 4.691, 7.0], [-2.5, -0.722, 7.0], [-11.251, 1.444, 7.0], [-6.875, 0.361, 7.0], [-5.0, 7.939, 7.0], [-10.001, -2.887, 7.0], [-3.75, 3.609, 7.0]]}, "structure_after_dft": {"cell_A": [[-3.75, 12.991, 0.0], [-9.376, -9.743, 0.0], [0.0, 0.0, 32.194]], "symbols": ["Ga", "Ga", "Se", "Se", "Ga", "Ga", "Se", "Se", "Ga", "Ga", "Se", "Se", "Ga", "Ga", "Se", "Se", "Ga", "Ga", "Se", "Se", "Ga", "Ga", "Se", "Se", "Ga", "Ga", "Se", "Se", "Ga", "Ga", "Se", "Se", "Ga", "Ga", "Se", "Se", "Ga", "Ga", "Se", "Se", "Ga", "Ga", "Se", "Se", "Ga", "Ga", "Se", "Se", "Ga", "Ga", "Se", "Se", "Bi", "Bi", "Bi", "Bi", "Bi", "Bi", "Bi", "Bi", "Bi", "Bi", "Bi", "Bi", "Bi", "Bi", "Bi", "Bi", "Bi", "Bi", "Bi", "Bi", "Bi", "Bi", "Bi", "Bi", "Bi", "Bi", "Bi", "Bi", "Bi", "Bi", "Bi", "Bi", "Bi", "Bi", "Bi", "Bi", "Bi", "Bi", "Bi", "Bi", "Bi", "Bi", "Bi", "Bi", "Bi", "Bi", "Bi", "Bi", "Bi", "Bi", "Bi", "Bi", "Bi", "Bi"], "positions_A": [[-18.299, -8.536, 23.968], [-18.294, -8.53, 21.534], [-18.284, -6.381, 25.148], [-18.323, -6.346, 20.399], [-20.179, -5.29, 24.035], [-20.176, -5.283, 21.613], [-20.182, -3.112, 25.162], [-20.213, -3.131, 20.432], [-22.072, -2.043, 24.007], [-22.084, -2.043, 21.58], [-22.064, 0.137, 25.129], [-22.074, 0.097, 20.364], [-16.427, -5.291, 23.963], [-16.426, -5.278, 21.528], [-16.428, -3.126, 25.118], [-16.45, -3.117, 20.349], [-18.314, -2.044, 23.973], [-18.314, -2.036, 21.54], [-18.319, 0.122, 25.123], [-18.313, 0.117, 20.35], [-20.189, 1.201, 23.948], [-20.193, 1.201, 21.509], [-20.177, 3.361, 25.116], [-20.184, 3.371, 20.343], [-14.558, -2.05, 23.943], [-14.554, -2.051, 21.504], [-14.563, 0.103, 25.127], [-14.531, 0.127, 20.364], [-16.435, 1.188, 23.965], [-16.428, 1.181, 21.531], [-16.45, 3.347, 25.141], [-16.407, 3.352, 20.386], [-18.304, 4.44, 23.954], [-18.304, 4.441, 21.518], [-18.308, 6.605, 25.118], [-18.314, 6.608, 20.351], [-10.811, -2.043, 23.952], [-10.816, -2.048, 21.516], [-10.793, 0.112, 25.131], [-10.795, 0.134, 20.372], [-12.677, 1.197, 23.997], [-12.667, 1.191, 21.568], [-12.68, 3.353, 25.177], [-12.662, 3.373, 20.451], [-14.559, 4.436, 24.023], [-14.558, 4.428, 21.599], [-14.575, 6.616, 25.157], [-14.56, 6.578, 20.417], [-16.436, 7.693, 23.964], [-16.445, 7.691, 21.529], [-16.436, 9.864, 25.111], [-16.432, 9.847, 20.338], [-2.523, 8.65, 16.921], [-5.613, 5.417, 16.924], [-1.237, 4.378, 16.897], [-8.755, 2.135, 16.916], [-4.391, 1.116, 16.927], [-0.028, 0.0, 16.874], [-7.479, -2.158, 16.941], [-6.878, 9.74, 16.927], [-9.958, 6.484, 16.892], [-10.62, 3.952, 15.293], [-4.391, 10.45, 15.284], [-9.381, -0.392, 15.311], [-7.468, 7.222, 15.282], [-3.134, 6.145, 15.275], [-8.089, -4.675, 15.302], [-6.265, 2.899, 15.299], [-1.897, 1.843, 15.295], [-4.992, -1.424, 15.317], [-11.251, 1.444, 12.799], [-5.0, 7.939, 12.799], [-10.001, -2.887, 12.799], [-8.126, 4.691, 12.799], [-3.75, 3.609, 12.799], [-8.751, -7.217, 12.799], [-6.875, 0.361, 12.799], [-2.5, -0.722, 12.799], [-5.625, -3.97, 12.799], [-6.25, -6.496, 11.194], [-9.376, -9.743, 11.194], [-8.751, 2.165, 11.194], [-3.125, -3.248, 11.194], [-2.5, 8.661, 11.194], [-7.5, -2.165, 11.194], [-5.625, 5.413, 11.194], [-1.25, 4.33, 11.194], [-4.375, 1.083, 11.194], [-10.626, 3.97, 8.698], [-4.375, 10.465, 8.698], [-9.376, -0.361, 8.698], [-7.5, 7.217, 8.698], [-3.125, 6.135, 8.698], [-8.126, -4.691, 8.698], [-6.25, 2.887, 8.698], [-1.875, 1.804, 8.698], [-5.0, -1.444, 8.698], [-5.625, -3.97, 7.08], [-8.751, -7.217, 7.08], [-8.126, 4.691, 7.08], [-2.5, -0.722, 7.08], [-11.251, 1.444, 7.08], [-6.875, 0.361, 7.08], [-5.0, 7.939, 7.08], [-10.001, -2.887, 7.08], [-3.75, 3.609, 7.08]]}}, {"contact_thickness": "8 planes", "contact_strains": [-0.0027, -0.0027], "area_A2": 158.34, "weight": 0.5, "values": {"electron_barrier_eV": 0.676, "hole_barrier_eV": 2.312, "work_function_of_slab_underside_eV": 4.089, "vacuum_level_change_on_adding_sheet_eV": -0.077, "rigid_work_of_separation_J_per_m2": 0.23, "spacing_between_outer_planes_A": 3.459}, "largest_force_eV_per_A": 0.003, "structure_from_learned_potential": {"cell_A": [[-3.75, 12.991, 0.0], [-9.376, -9.743, 0.0], [0.0, 0.0, 36.351]], "symbols": ["Ga", "Ga", "Se", "Se", "Ga", "Ga", "Se", "Se", "Ga", "Ga", "Se", "Se", "Ga", "Ga", "Se", "Se", "Ga", "Ga", "Se", "Se", "Ga", "Ga", "Se", "Se", "Ga", "Ga", "Se", "Se", "Ga", "Ga", "Se", "Se", "Ga", "Ga", "Se", "Se", "Ga", "Ga", "Se", "Se", "Ga", "Ga", "Se", "Se", "Ga", "Ga", "Se", "Se", "Ga", "Ga", "Se", "Se", "Bi", "Bi", "Bi", "Bi", "Bi", "Bi", "Bi", "Bi", "Bi", "Bi", "Bi", "Bi", "Bi", "Bi", "Bi", "Bi", "Bi", "Bi", "Bi", "Bi", "Bi", "Bi", "Bi", "Bi", "Bi", "Bi", "Bi", "Bi", "Bi", "Bi", "Bi", "Bi", "Bi", "Bi", "Bi", "Bi", "Bi", "Bi", "Bi", "Bi", "Bi", "Bi", "Bi", "Bi", "Bi", "Bi", "Bi", "Bi", "Bi", "Bi", "Bi", "Bi", "Bi", "Bi", "Bi", "Bi", "Bi", "Bi", "Bi", "Bi", "Bi", "Bi", "Bi", "Bi", "Bi", "Bi", "Bi", "Bi", "Bi", "Bi", "Bi", "Bi"], "positions_A": [[-13.742, -1.344, 28.115], [-13.744, -1.344, 25.664], [-13.742, 0.824, 29.28], [-13.74, 0.819, 24.48], [-15.618, 1.907, 28.113], [-15.613, 1.905, 25.661], [-15.624, 4.062, 29.3], [-15.593, 4.077, 24.502], [-17.493, 5.148, 28.121], [-17.49, 5.14, 25.67], [-17.503, 7.308, 29.302], [-17.473, 7.308, 24.504], [-11.866, 1.906, 28.115], [-11.868, 1.902, 25.664], [-11.857, 4.06, 29.314], [-11.839, 4.084, 24.521], [-13.735, 5.144, 28.161], [-13.724, 5.126, 25.717], [-13.752, 7.304, 29.351], [-13.709, 7.31, 24.597], [-15.617, 8.392, 28.166], [-15.619, 8.379, 25.724], [-15.632, 10.567, 29.319], [-15.615, 10.53, 24.53], [-9.985, 5.159, 28.155], [-9.974, 5.16, 25.71], [-9.97, 7.316, 29.346], [-9.996, 7.351, 24.583], [-11.865, 8.402, 28.223], [-11.862, 8.402, 25.792], [-11.871, 10.586, 29.352], [-11.89, 10.55, 24.596], [-13.753, 11.649, 28.167], [-13.774, 11.648, 25.724], [-13.745, 13.828, 29.303], [-13.749, 13.79, 24.503], [-6.237, 5.154, 28.117], [-6.232, 5.156, 25.666], [-6.231, 7.316, 29.297], [-6.253, 7.331, 24.495], [-8.111, 8.411, 28.154], [-8.099, 8.426, 25.709], [-8.108, 10.578, 29.313], [-8.142, 10.584, 24.519], [-9.998, 11.654, 28.161], [-10.002, 11.661, 25.718], [-9.996, 13.828, 29.301], [-10.004, 13.805, 24.502], [-11.871, 14.9, 28.12], [-11.877, 14.899, 25.669], [-11.854, 17.061, 29.297], [-11.867, 17.075, 24.499], [-2.5, 8.7, 21.13], [-5.635, 5.42, 21.137], [-1.282, 4.357, 21.115], [-8.749, 2.166, 21.139], [-4.372, 1.085, 21.138], [-0.034, -0.009, 21.133], [-7.467, -2.155, 21.111], [-6.857, 9.723, 21.129], [-10.013, 6.463, 21.113], [-10.65, 3.937, 19.523], [-4.382, 10.469, 19.503], [-9.364, -0.355, 19.522], [-7.512, 7.204, 19.516], [-3.148, 6.173, 19.522], [-8.132, -4.693, 19.522], [-6.251, 2.889, 19.53], [-1.888, 1.817, 19.52], [-4.965, -1.444, 19.518], [-11.251, 1.444, 16.979], [-5.0, 7.939, 16.979], [-10.001, -2.887, 16.979], [-8.126, 4.691, 16.979], [-3.75, 3.609, 16.979], [-8.751, -7.217, 16.979], [-6.875, 0.361, 16.979], [-2.5, -0.722, 16.979], [-5.625, -3.97, 16.979], [-6.25, -6.496, 15.374], [-9.376, -9.743, 15.374], [-8.751, 2.165, 15.374], [-3.125, -3.248, 15.374], [-2.5, 8.661, 15.374], [-7.5, -2.165, 15.374], [-5.625, 5.413, 15.374], [-1.25, 4.33, 15.374], [-4.375, 1.083, 15.374], [-10.626, 3.97, 12.819], [-4.375, 10.465, 12.819], [-9.376, -0.361, 12.819], [-7.5, 7.217, 12.819], [-3.125, 6.135, 12.819], [-8.126, -4.691, 12.819], [-6.25, 2.887, 12.819], [-1.875, 1.804, 12.819], [-5.0, -1.444, 12.819], [-5.625, -3.97, 11.215], [-8.751, -7.217, 11.215], [-8.126, 4.691, 11.215], [-2.5, -0.722, 11.215], [-11.251, 1.444, 11.215], [-6.875, 0.361, 11.215], [-5.0, 7.939, 11.215], [-10.001, -2.887, 11.215], [-3.75, 3.609, 11.215], [-6.25, -6.496, 8.619], [-9.376, -9.743, 8.619], [-8.751, 2.165, 8.619], [-3.125, -3.248, 8.619], [-2.5, 8.661, 8.619], [-7.5, -2.165, 8.619], [-5.625, 5.413, 8.619], [-1.25, 4.33, 8.619], [-4.375, 1.083, 8.619], [-5.0, -1.444, 7.0], [-8.126, -4.691, 7.0], [-7.5, 7.217, 7.0], [-1.875, 1.804, 7.0], [-10.626, 3.97, 7.0], [-6.25, 2.887, 7.0], [-4.375, 10.465, 7.0], [-9.376, -0.361, 7.0], [-3.125, 6.135, 7.0]]}, "structure_after_dft": {"cell_A": [[-3.75, 12.991, 0.0], [-9.376, -9.743, 0.0], [0.0, 0.0, 36.351]], "symbols": ["Ga", "Ga", "Se", "Se", "Ga", "Ga", "Se", "Se", "Ga", "Ga", "Se", "Se", "Ga", "Ga", "Se", "Se", "Ga", "Ga", "Se", "Se", "Ga", "Ga", "Se", "Se", "Ga", "Ga", "Se", "Se", "Ga", "Ga", "Se", "Se", "Ga", "Ga", "Se", "Se", "Ga", "Ga", "Se", "Se", "Ga", "Ga", "Se", "Se", "Ga", "Ga", "Se", "Se", "Ga", "Ga", "Se", "Se", "Bi", "Bi", "Bi", "Bi", "Bi", "Bi", "Bi", "Bi", "Bi", "Bi", "Bi", "Bi", "Bi", "Bi", "Bi", "Bi", "Bi", "Bi", "Bi", "Bi", "Bi", "Bi", "Bi", "Bi", "Bi", "Bi", "Bi", "Bi", "Bi", "Bi", "Bi", "Bi", "Bi", "Bi", "Bi", "Bi", "Bi", "Bi", "Bi", "Bi", "Bi", "Bi", "Bi", "Bi", "Bi", "Bi", "Bi", "Bi", "Bi", "Bi", "Bi", "Bi", "Bi", "Bi", "Bi", "Bi", "Bi", "Bi", "Bi", "Bi", "Bi", "Bi", "Bi", "Bi", "Bi", "Bi", "Bi", "Bi", "Bi", "Bi", "Bi", "Bi"], "positions_A": [[-13.741, -1.346, 28.064], [-13.746, -1.344, 25.626], [-13.743, 0.821, 29.221], [-13.743, 0.818, 24.445], [-15.619, 1.901, 28.06], [-15.614, 1.903, 25.622], [-15.627, 4.058, 29.235], [-15.598, 4.073, 24.468], [-17.496, 5.143, 28.064], [-17.492, 5.138, 25.627], [-17.504, 7.302, 29.237], [-17.476, 7.307, 24.471], [-11.869, 1.905, 28.062], [-11.871, 1.901, 25.624], [-11.858, 4.059, 29.246], [-11.845, 4.084, 24.488], [-13.739, 5.142, 28.102], [-13.729, 5.131, 25.672], [-13.752, 7.3, 29.281], [-13.714, 7.311, 24.552], [-15.618, 8.387, 28.108], [-15.618, 8.378, 25.678], [-15.633, 10.562, 29.253], [-15.616, 10.532, 24.499], [-9.983, 5.156, 28.096], [-9.976, 5.16, 25.665], [-9.971, 7.313, 29.276], [-9.999, 7.347, 24.543], [-11.866, 8.399, 28.159], [-11.865, 8.4, 25.739], [-11.873, 10.582, 29.281], [-11.89, 10.548, 24.554], [-13.754, 11.648, 28.109], [-13.768, 11.646, 25.68], [-13.747, 13.827, 29.238], [-13.752, 13.79, 24.472], [-6.236, 5.151, 28.062], [-6.234, 5.154, 25.624], [-6.23, 7.311, 29.234], [-6.253, 7.328, 24.466], [-8.11, 8.406, 28.098], [-8.105, 8.42, 25.667], [-8.111, 10.575, 29.246], [-8.143, 10.579, 24.488], [-10.0, 11.652, 28.102], [-10.006, 11.658, 25.672], [-10.0, 13.825, 29.237], [-10.007, 13.804, 24.468], [-11.873, 14.899, 28.063], [-11.879, 14.899, 25.625], [-11.854, 17.058, 29.234], [-11.868, 17.073, 24.463], [-2.499, 8.695, 21.032], [-5.635, 5.422, 21.055], [-1.279, 4.35, 21.004], [-8.746, 2.16, 21.055], [-4.366, 1.084, 21.051], [-0.026, -0.015, 21.038], [-7.465, -2.159, 21.003], [-6.851, 9.728, 21.037], [-10.01, 6.458, 21.011], [-10.641, 3.928, 19.417], [-4.378, 10.468, 19.395], [-9.364, -0.351, 19.416], [-7.502, 7.207, 19.416], [-3.154, 6.17, 19.416], [-8.126, -4.697, 19.411], [-6.247, 2.89, 19.441], [-1.885, 1.803, 19.412], [-4.957, -1.439, 19.412], [-11.251, 1.444, 16.95], [-5.0, 7.939, 16.95], [-10.001, -2.887, 16.95], [-8.126, 4.691, 16.95], [-3.75, 3.609, 16.95], [-8.751, -7.217, 16.95], [-6.875, 0.361, 16.95], [-2.5, -0.722, 16.95], [-5.625, -3.97, 16.95], [-6.25, -6.496, 15.337], [-9.376, -9.743, 15.337], [-8.751, 2.165, 15.337], [-3.125, -3.248, 15.337], [-2.5, 8.661, 15.337], [-7.5, -2.165, 15.337], [-5.625, 5.413, 15.337], [-1.25, 4.33, 15.337], [-4.375, 1.083, 15.337], [-10.626, 3.97, 12.902], [-4.375, 10.465, 12.902], [-9.376, -0.361, 12.902], [-7.5, 7.217, 12.902], [-3.125, 6.135, 12.902], [-8.126, -4.691, 12.902], [-6.25, 2.887, 12.902], [-1.875, 1.804, 12.902], [-5.0, -1.444, 12.902], [-5.625, -3.97, 11.29], [-8.751, -7.217, 11.29], [-8.126, 4.691, 11.29], [-2.5, -0.722, 11.29], [-11.251, 1.444, 11.29], [-6.875, 0.361, 11.29], [-5.0, 7.939, 11.29], [-10.001, -2.887, 11.29], [-3.75, 3.609, 11.29], [-6.25, -6.496, 8.812], [-9.376, -9.743, 8.812], [-8.751, 2.165, 8.812], [-3.125, -3.248, 8.812], [-2.5, 8.661, 8.812], [-7.5, -2.165, 8.812], [-5.625, 5.413, 8.812], [-1.25, 4.33, 8.812], [-4.375, 1.083, 8.812], [-5.0, -1.444, 7.195], [-8.126, -4.691, 7.195], [-7.5, 7.217, 7.195], [-1.875, 1.804, 7.195], [-10.626, 3.97, 7.195], [-6.25, 2.887, 7.195], [-4.375, 10.465, 7.195], [-9.376, -0.361, 7.195], [-3.125, 6.135, 7.195]]}}], "run_times": ["starting structure from the learned potential PET-MAD, 2 runs (106 to 124 atoms): 37 to 45 s each on 16 vCPUs (AMD EPYC, Intel Xeon).", "r²SCAN+rVV10 relaxation in our DFT code, 2 runs (106 to 124 atoms): 607 to 997 s each on 60 vCPUs (AMD EPYC).", "r²SCAN+rVV10 single point in our DFT code, 2 runs (106 to 124 atoms): 291 to 302 s each on 60 vCPUs (AMD EPYC).", "r²SCAN+rVV10 single points on the whole and its two parts in our DFT code (106 atoms): 230 s on 60 vCPUs (AMD EPYC).", "r²SCAN+rVV10 single points on the whole and its two parts in our DFT code (124 atoms): 254 s on 60 vCPUs (AMD EPYC)."]}